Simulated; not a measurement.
{"formula": "Ba2LaCu2CoO7", "space_group": "Pmmm", "property": "altermagnetism and spin splitting", "method": {"name": "r²SCAN+U (U = 3 eV on Cu and 2.3 eV on Co)", "program": "dft", "known_error": "Its classing of a given order agreed with a second analysis for all 137 antiferromagnets in our tests, so it is as sure as the calculated order and structure."}, "notes": ["In the calculated order, spins are opposed in all of the Cu–Cu pairs at 3.58 Å and in all of the Co–Co pairs at 3.92 Å. The real crystal's pattern can be another.", "The remaining notes are on the crystal's structure and ground state.", "In our tests on ten oxides and oxychlorides of divalent Cu, the gap in r²SCAN with a U missed measured ones by 0.4 eV on average, and was from 1.0 too narrow to 0.4 too wide.", "r²SCAN+U can choose the wrong magnetic order, or give one to a crystal that really has none.", "Where Cu is beyond divalent, the gap and the moments can be false: r²SCAN with a U gave both to LaCuO₃, whose films are paramagnetic metals (Wang et al., arXiv:2504.07369, 2025)."], "values": {"is_altermagnet": false, "largest_spin_moment_within_a_sphere_μB": 1.72}, "structure": {"cell": {"a": 3.917, "b": 3.916, "c": 11.815}, "sites": [["Ba", "2q", 0, 0, 0.3164], ["La", "1a", 0, 0, 0], ["Cu", "2t", 0.5, 0.5, 0.1515], ["Co", "1h", 0.5, 0.5, 0.5], ["O", "1d", 0.5, 0, 0.5], ["O", "2r", 0, 0.5, 0.1346], ["O", "2s", 0.5, 0, 0.1328], ["O", "2t", 0.5, 0.5, 0.3484]], "relaxed_in": "r²SCAN+U (U = 3 eV on Cu and 2.3 eV on Co)", "starting_structure": "a calculated one from the Materials Project"}, "ground_state": {"method": "r²SCAN+U", "program": "dft", "energy_above_hull_meV_per_atom": 18, "magnetic_order": "antiferromagnetic"}, "notes_on_the_results": {"notes": ["It isn't an altermagnet, since a translation takes one spin's atoms to the other's, which makes the two spins' bands the same at every k-point. None of the orders that were searched is one."]}}